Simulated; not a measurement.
{"formula": "Mn4Co8Ga3Si", "space_group": "R-3m", "property": "orbital make-up of the electronic states", "method": {"name": "r²SCAN, with Löwdin's projections of the states", "program": "our DFT code", "known_error": "In our tests on 61 crystals, our DFT code and VASP agreed within 0.05 eV on a centre and 1 point on a share nine times in ten, but another choice of orbitals often changes a share by 10 to 60% of itself, and typically moves a centre by 0.1 eV, or by 0.3 for an early metal's d and 0.7 for a metal's p."}, "notes": ["Our DFT code projects the states on free atoms' orbitals, made orthogonal by Löwdin's method, and our own script averages over energy, so counts and shares are approximate.", "A shell's centre is the mean energy of the middle 80% of its filled states, over all its element's atoms, and its marks are the means around their 10% and 90% points. Its count includes its share of the bonds, so a formally empty shell has one too.", "Energies are from the Fermi level, and states are counted down to −12 eV, or −17 for Ga 4s, Ga 4p and Si 3p. A shell may have gaps between its marks, so its centre is a mean and needn't be a level. Weight in a distant band can pull a mark far out, and the centre too.", "Densities of states are of both spins, and are converged to about 5%, except beside narrow peaks and in dips. Those at the Fermi level are averaged over about 0.1 eV, so beside a steep edge they take in its tail.", "The rest of the states lies in shells that aren't named, such as most elements' outer s, or in no orbital, as between the atoms. Most metals' empty p shells aren't projected on, so their neighbours' counts and shares take in part of that weight.", "The remaining notes are on the crystal's structure and ground state.", "r²SCAN puts the magnetic metals Cr, Fe and Co too low in energy beside many of their compounds, so one that has been made can seem unstable, most of all where that element is among its competing phases.", "r²SCAN can give a metal moments that are too large, or that the real one lacks, and can choose the wrong order."], "caution": "The crystal's structure or ground state is in some doubt; see the notes after the results.", "structure": {"cell": {"a": 3.995, "c": 39.159}, "sites": [["Mn", "6c", 0, 0, 0.1251], ["Mn", "6c", 0, 0, 0.3754], ["Co", "6c", 0, 0, 0.0629], ["Co", "6c", 0, 0, 0.1861], ["Co", "6c", 0, 0, 0.3124], ["Co", "6c", 0, 0, 0.4395], ["Ga", "3a", 0, 0, 0], ["Ga", "6c", 0, 0, 0.2495], ["Si", "3b", 0, 0, 0.5]], "relaxed_in": "r²SCAN", "starting_structure": "a calculated one, made by putting other elements into a structure from the Materials Project or the Crystallography Open Database and relaxing it with the learned potential PET-OMat"}, "values": {"filled_shells": {"Mn 3d": {"electrons_per_atom": 5.7, "centre_eV": -2.23, "lower_mark_eV": -4.4, "upper_mark_eV": -0.7}, "Co 3d": {"electrons_per_atom": 8.0, "centre_eV": -1.75, "lower_mark_eV": -3.8, "upper_mark_eV": -0.5}, "Ga 4s": {"electrons_per_atom": 1.2, "centre_eV": -7.56, "lower_mark_eV": -9.3, "upper_mark_eV": -3.4}, "Ga 4p": {"electrons_per_atom": 2.7, "centre_eV": -3.74, "lower_mark_eV": -6.3, "upper_mark_eV": -1.2}, "Si 3p": {"electrons_per_atom": 3.2, "centre_eV": -4.53, "lower_mark_eV": -6.4, "upper_mark_eV": -1.7}}, "states_at_the_fermi_level_per_eV_per_atom": 0.5, "mean_states_per_eV_per_atom_in_ranges_from_the_fermi_level": {"−1.5 to 0 eV": 1.8, "−0.3 to 0 eV": 0.67, "0 to 0.3 eV": 0.4, "0 to 1.5 eV": 0.24}, "shares_at_the_fermi_level_percent": {"Co 3d": 58, "Mn 3d": 28, "Ga 4p": 5, "Si 3p": 2, "Ga 4s": 1, "the rest": 6}, "states_at_the_fermi_level_per_eV_per_atom_of_its_element": {"Mn 3d": 0.57, "Co 3d": 0.59, "Ga 4s": 0.016, "Ga 4p": 0.14, "Si 3p": 0.14}}, "ground_state": {"method": "r²SCAN", "program": "our DFT code", "energy_above_hull_meV_per_atom": 1, "magnetic_order": "ferromagnetic", "kind_of_order_is_decided_in_this_method": false}, "notes_on_the_results": {"notes": ["Within 1.5 eV of the Fermi level the density of states, per eV and atom and averaged over about 0.1 eV, is highest (3.21) at −1.10 eV. It stays above half of that from −1.78 to −0.68 eV, which reaches beyond those 1.5 eV. Within 1.5 eV of the Fermi level it is lowest (0.16) at +1.35 eV.", "The remaining notes are on the crystal's structure and ground state.", "The magnetic order is undecided, since the lowest states are too close to rank with confidence."]}, "run_times": {"this_property": ["Our DFT code, r²SCAN single point with density of states (16 atoms, 10×10×10 k-mesh, 19×19×19 k-mesh for the density of states, spin-polarised): 4.3 min on 16 vCPUs (AMD EPYC)."]}}